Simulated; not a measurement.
{"formula": "Mn3CoAs2", "space_group": "P-4m2", "property": "altermagnetism and spin splitting", "method": {"name": "r²SCAN", "program": "dft", "known_error": "Its classing of a given order agreed with a second analysis for all 137 antiferromagnets in our tests, so it is as sure as the calculated order and structure."}, "notes": ["The remaining notes are on the crystal's structure and ground state.", "r²SCAN puts the magnetic metals Cr, Fe and Co too low in energy beside many of their compounds, so one that has been made can seem unstable, most of all where that element is among its competing phases.", "r²SCAN can give a metal moments that are too large, or that the real one lacks, and can choose the wrong order.", "r²SCAN's large moments on Mn made several metals' volumes over 5% too large in our tests."], "structure": {"cell": {"a": 3.781, "c": 6.252}, "sites": [["Mn", "1a", 0, 0, 0], ["Mn", "2g", 0, 0.5, 0.3294], ["Co", "1b", 0.5, 0.5, 0], ["As", "2g", 0, 0.5, 0.736]], "relaxed_in": "r²SCAN", "starting_structure": "a calculated one from the Alexandria database"}, "values": {"is_altermagnet": false, "largest_spin_moment_within_a_sphere_μB": 3.95}, "ground_state": {"method": "r²SCAN", "program": "dft", "energy_above_hull_meV_per_atom": 16, "magnetic_order": "antiferromagnetic"}, "notes_on_the_results": {"notes": ["In the calculated order, spins are parallel out to 2.67 Å, and opposed in all of the Co–Mn2 pairs at 2.80 Å and in all of the Mn1–Mn2 pairs at 2.80 Å. An element's sites are numbered as they come in the structure. The real crystal's pattern can be another.", "It isn't an altermagnet, since a translation takes one spin's atoms to the other's, which makes the two spins' bands the same at every k-point. None of the orders that were searched is one."]}}